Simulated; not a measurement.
{"formula": "La5AgZn2", "space_group": "Ibam", "property": "altermagnetism and spin splitting", "method": {"name": "r²SCAN", "program": "dft", "known_error": "Its classing of a given order agreed with a second analysis for all 137 antiferromagnets in our tests, so it is as sure as the calculated order and structure."}, "caution": "The crystal's structure or ground state is in some doubt; see the notes after the results.", "structure": {"cell": {"a": 7.327, "b": 8.042, "c": 16.373}, "sites": [["La", "4c", 0, 0, 0], ["La", "16k", 0.1729, 0.3311, 0.1491], ["Ag", "4a", 0, 0, 0.25], ["Zn", "8j", 0.1056, 0.6237, 0]], "relaxed_in": "r²SCAN", "starting_structure": "a calculated one from the Alexandria database"}, "values": {"is_altermagnet": false, "largest_spin_moment_within_a_sphere_μB": 0.06, "best_other_order_less_best_altermagnet_meV_per_magnetic_atom": -7.2}, "ground_state": {"method": "r²SCAN", "program": "dft", "energy_above_hull_meV_per_atom": 43, "magnetic_order": "antiferromagnetic", "kind_of_order_is_decided_in_this_method": false}, "notes_on_the_results": {"notes": ["In the calculated order, spins are opposed in half of the La2–La2 pairs at 3.72 Å and in all at 3.89 Å. An element's sites are numbered as they come in the structure. The real crystal's pattern can be another.", "It isn't an altermagnet, since a translation takes one spin's atoms to the other's, which makes the two spins' bands the same at every k-point. Of the orders that were searched, the best altermagnet lies 7.2 meV per magnetic atom higher. That compares the best order of each sort on the structure and k-points of the search's rougher runs, and so leaves out what each gains by relaxing.", "The remaining notes are on the crystal's structure and ground state.", "The crystal's relaxation began in space group I4/mcm with 16 atoms in the primitive cell, and didn't keep that symmetry.", "Started from a learned potential's guess instead, DFT relaxes the crystal into another form, with space group I4/mcm and 28.84 Å³ per atom, which is 36 meV per atom lower, and which the energy above the hull doesn't count.", "DFT often gives a metal weak moments that the real one lacks, so this one's may not be real."]}}